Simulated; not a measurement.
{"subject": "Diffusion of one Rh adatom at a B step (with a triangular microfacet), with Bi in every second site of its edge, of Rh(111)", "series": ["Rh adatoms at a B step (with a triangular microfacet) of Rh(111), with a solute in its edge, in which the solute changes"], "substrate": "The cell has Bi₂Rh₉₄ and one adatom, in 10.69 × 12.54 Å at 90°, and is 24.7 Å high. It was cut from the fcc crystal (a = 3.780 Å in PBEsol), with close-packed rows along x, and its lowest 48 atoms are held. The slab is the vicinal (3 3 2) face, whose straight steps have no kinks and lie only five or six rows apart. The added element's arrangement is a chosen model, and wasn't compared with others, such as mixed, clustered or misfitted ones. The clean slab was relaxed in each semilocal method, also from one random shake, which found nothing lower by over 0.02 eV. No other reconstruction was tried, whatever the real face does.", "method": {"PBEsol": "Plane-wave PAW in the DFT code, with a cutoff of 420 eV (the middle of a smooth one), 3 × 3 k-points centred on Γ, Gaussian smearing of 0.15 eV extrapolated to zero, and a dipole correction. Sites and saddles were run without spin, unless a test of each found a lower magnetic state. Each site and saddle is converged to 0.03 eV/Å on DFT's own forces, and each saddle's DFT curvature along its path is negative or nearly zero, unless a doubt says otherwise. Forces had an SCF tolerance of 1e-6 eV an atom, which is looser than the default. Each energy had the default, and the program's search for lower electronic states. In a magnetic slab that search keeps the order of the slab's moments.", "r²SCAN+rVV10": "Converged in the same way at its own lattice constant (+0.2%), with a cutoff of 450 eV. Its points began at PBEsol's, and it had no search of its own for other sites or paths.", "RPBE": "Converged in the same way at its own lattice constant (+1.9%), with a cutoff of 420 eV. Its points began at PBEsol's, and it had no search of its own for other sites or paths.", "search": "The learned potential PET-MAD-S v1.6.0, corrected to this case's 30 PBEsol points, proposed the structures. From 26 unlike places it found 5 sites and traced 4 paths between sites. Exchange with the surface's atoms isn't covered. Every energy here is DFT's, but which sites a saddle joins, and the stability of each point in other directions, rest on that corrected potential.", "left_out": "The energies have no zero-point or thermal part, and no spin–orbit coupling. The cell is neutral, and the surface has no defects but those named."}, "known_errors": ["Against 5 measured barriers along steps, r²SCAN+rVV10's median error is 35% (0.27 eV), and against 10 measured Ehrlich–Schwoebel barriers it is 0.15 eV (120% of their mean size), with 0.68 eV the worst. PBEsol's are 39% and 136%, and RPBE's 30% and 98%. Always guessing the median measured value would err by 18% and 0.05 eV (44%), so both miss our marks. It was noticed afterwards that one measured descent probably counts from a trap at the step's brink. Counted so, r²SCAN+rVV10's median error falls to 0.10 eV (85%), which still misses. Real steps have kinks, at which descent can be easier. On flat faces, mostly of metals, r²SCAN+rVV10's barriers have a median error of 26% against 87 measurements, which misses our mark of 20%.", "Against 26 measured adsorption energies of metal atoms, nearly all on metals, r²SCAN+rVV10's median error is 26% (0.53 eV; always guessing the measured median gives 15%), and it binds too strongly in 21. That misses our mark of 10%.", "A harder search from other starts, begun on another potential, was made for 7 random cases of this sort (1 slower one had not ended, and may do worse). It changed none of 27 barriers by over 0.03 eV, and 1 more had a value in only one of the searches. Rearranged structures are only met by chance, and it met one over 0.1 eV below the usual search's lowest in none of those cases.", "In 4 random cases at steps, one more layer with a finer k-mesh and more vacuum changed barriers by a mean of 0.02 eV (4% of their mean size) and at most 0.05 eV, and adsorption energies by a mean of 0.01 eV (1% or less of their mean size) and at most 0.01 eV. It changed one case's Ehrlich–Schwoebel barriers by more, from +0.09 to -0.06 eV by a hop, and from -0.07 to -0.16 by exchange. Wider terraces weren't tried. "], "meanings": "An adsorption energy is from the clean slab and the free atom, and is negative where the atom binds. The terrace's hop runs along the step, between the first and second rows behind the edge's own. A barrier for descending counts from the lowest site at the brink, or from the terrace's if the brink has none. An Ehrlich–Schwoebel barrier is the descent's saddle less that of the terrace's hop. In an exchange the adatom takes the place of an atom of the edge, and pushes it out to the step's foot. Exchange on the terrace and along the foot isn't covered, though on some (100) faces it is the terrace's easier move.", "doubts": ["Some of these results are doubtful; see the notes after them."], "energies_eV": {"barrier for hopping on the terrace": {"PBEsol": 0.194, "r²SCAN+rVV10": 0.184, "RPBE": 0.17}, "adsorption energy in the rearranged structure": {"PBEsol": -6.765}}, "not_found": ["PBEsol has no barrier for hopping along the step's foot, as its search found no stable site or no path for that.", "PBEsol has no barrier for descending by a hop, as its search found no stable site or no path for that."], "rates_per_second": {"about": "At 25, 100, 250 and 400 °C, for crossing one copy of that saddle from the site that its barrier counts from, by transition-state theory with no tunnelling or recrossing. Every method takes PBEsol's prefactors, which treat the adatom alone, on a held slab, as a quantum harmonic oscillator. The prefactors haven't been checked against measurements, and an error of 0.1 eV in a barrier changes a rate 49-fold at 25 °C and 5.6-fold at 400 °C.", "hopping on the terrace": {"prefactor": "2.1e12, 2.1e12, 2.1e12, 2.1e12 (from vibrations of 2.5, 2.9 and 5.8 THz at the site, and 3.5 and 5.9 THz across the saddle)", "note": "The barrier is under 3 kT from 400 °C in RPBE. The motion is then no longer by separate hops, and the rate is only a scale.", "PBEsol": "1.1e9, 5.0e9, 2.8e10, 7.3e10", "r²SCAN+rVV10": "1.6e9, 6.8e9, 3.5e10, 8.7e10", "RPBE": "2.8e9, 1.1e10, 4.8e10, 1.1e11", "fastest_over_slowest": "2.5, 2.1, 1.7, 1.5"}}, "sites_and_saddles_in_PBEsol": {"terrace site": {"nearest_neighbours_A": "1 Rh at 2.43, 1 Rh at 2.44, 1 Rh at 2.48", "distance_beyond_the_edge's_row_A": -3.89, "height_over_the_edge's_row_A": 1.91, "most_displaced_atom_of_the_slab": "Rh, by 0.09 Å", "adatom's_Bader_charge_e": 0.0, "adatom's_Hirshfeld_moment_muB": 0.0, "change_in_the_work_function_eV": -0.3, "atoms_around_the_adatom_A": "Rh 0.00 0.00 0.00; Rh -1.41 -0.36 -1.94; Rh 1.41 -0.40 -1.95; Rh 0.00 1.95 -1.53; Rh -0.01 -2.61 -2.35; Rh 2.65 1.90 -1.56; Rh -2.71 1.89 -1.56; Rh -0.01 0.80 -3.95"}, "saddle on the terrace": {"energy_over_the_terrace_site_eV": 0.194, "nearest_neighbours_A": "1 Rh at 2.38, 1 Rh at 2.41, 1 Rh at 2.81", "distance_beyond_the_edge's_row_A": -3.37, "height_over_the_edge's_row_A": 1.93, "most_displaced_atom_of_the_slab": "Rh, by 0.16 Å", "adatom's_Bader_charge_e": -0.01, "adatom's_Hirshfeld_moment_muB": 0.0, "change_in_the_work_function_eV": -0.28, "adatom's_rough_share_of_the_motion_along_the_path": 0.95, "atoms_around_the_adatom_A": "Rh 0.00 0.00 0.00; Rh 0.67 -0.93 -2.09; Rh -0.79 1.53 -1.68; Rh 1.86 1.36 -1.62; Rh -2.03 -0.80 -2.02; Rh 0.61 3.70 -1.30; Rh 3.30 -0.83 -2.07; Rh -0.74 -3.11 -2.47; Rh -3.45 1.40 -1.69; Rh -0.74 0.30 -4.06"}, "rearranged structure": {"energy_over_the_terrace_site_eV": -1.901, "nearest_neighbours_A": "2 Rh at 2.58, 1 Rh at 2.62, 1 Rh at 2.63, 2 Rh at 2.64, 1 Rh at 2.68, 1 Bi at 2.81", "distance_beyond_the_edge's_row_A": -0.03, "height_over_the_edge's_row_A": 0.0, "most_displaced_atom_of_the_slab": "Bi, by 2.60 Å, with its neighbours 1 Rh at 2.74, 1 Rh at 2.76, 1 Rh at 2.78, 1 Rh at 2.79, 1 Rh at 2.81 Å", "adatom's_Bader_charge_e": -0.12, "adatom's_Hirshfeld_moment_muB": 0.0, "change_in_the_work_function_eV": 0.0, "atoms_around_the_adatom_A": "Rh 0.00 0.00 0.00; Rh -2.58 0.01 0.00; Rh 0.02 -1.04 -2.36; Rh 1.35 -2.21 -0.37; Rh -1.33 -2.24 -0.37; Rh -1.34 1.28 -1.88; Rh 2.64 0.01 0.03; Rh 1.36 1.24 -1.95; Bi 1.33 2.40 0.59; Rh -2.66 -1.04 -2.34; Rh 2.70 -1.04 -2.34; Rh -0.01 3.54 -1.52"}}, "clean_surface": {"work_function_eV": {"PBEsol": 4.82, "r²SCAN+rVV10": 4.81, "RPBE": 4.54}, "largest_Hirshfeld_moment_of_an_atom_muB": {"PBEsol": 0.0, "r²SCAN+rVV10": 0.78, "RPBE": 0.0}}, "free_atom": {"moment_muB": {"PBEsol": 3.0, "r²SCAN+rVV10": 3.0, "RPBE": 3.0}}, "notes_on_the_results": {"doubts": ["The clean slab is magnetic in r²SCAN+rVV10 (up to 0.78 μB on an atom), but not in PBEsol and RPBE. That magnetism may be an error of the functional, which its values then carry."]}, "run_times": ["r²SCAN+rVV10 relaxation of a bulk metal in the DFT code (1 atoms): 9 s on 8 vCPUs (AMD EPYC).", "r²SCAN+rVV10 relaxation of a clean slab (96 atoms): 3,633 s on 16 vCPUs (AMD EPYC).", "PBEsol relaxation of a bulk metal in the DFT code (1 atoms): 8 s on 8 vCPUs (AMD EPYC).", "PBEsol relaxation of a clean slab, 2 runs (96 atoms): 300 to 1,009 s each on 16 vCPUs (Intel Xeon).", "search for sites and paths on the learned potential PET-MAD-S v1.6.0 (97 atoms): 905 s on 8 vCPUs (AMD EPYC).", "PBEsol single points that steer the search in the DFT code, 7 runs (97 atoms): 58 to 1,809 s each on 16 vCPUs (AMD EPYC, Intel Xeon).", "search for sites and paths on the learned potential PET-MAD-S v1.6.0, corrected to the DFT points so far, 4 runs (97 atoms): 117 to 547 s each on 8 vCPUs (AMD EPYC, Intel Xeon).", "PBEsol points that settle a minimum, and its search for lower states, in the DFT code, 2 runs (97 atoms): 686 to 743 s each on 16 vCPUs (AMD EPYC, Intel Xeon).", "PBEsol points that settle a saddle, and its search for lower states, in the DFT code, 2 runs (97 atoms): 537 to 678 s each on 16 vCPUs (AMD EPYC).", "PBEsol single point of a clean slab, with the search for lower states, in the DFT code (96 atoms): 593 s on 16 vCPUs (Intel Xeon).", "PBEsol states of a free atom in the DFT code (1 atoms): 15 s on 8 vCPUs (AMD EPYC).", "PBEsol single points for the adatom's vibrations in the DFT code, 2 runs (97 atoms): 221 to 242 s each on 16 vCPUs (AMD EPYC).", "r²SCAN+rVV10 single point of a clean slab, with the search for lower states, in the DFT code (96 atoms): 1,001 s on 16 vCPUs (AMD EPYC).", "r²SCAN+rVV10 states of a free atom in the DFT code (1 atoms): 35 s on 8 vCPUs (AMD EPYC).", "r²SCAN+rVV10 points that settle a minimum, and its search for lower states, in the DFT code (97 atoms): 803 s on 32 vCPUs (AMD EPYC).", "r²SCAN+rVV10 points that settle a saddle, and its search for lower states, in the DFT code, 2 runs (97 atoms): 642 to 667 s each on 32 vCPUs (AMD EPYC).", "RPBE relaxation of a bulk metal in the DFT code (1 atoms): 8 s on 8 vCPUs (AMD EPYC).", "RPBE relaxation of a clean slab, 2 runs (96 atoms): 309 to 663 s each on 16 vCPUs (AMD EPYC).", "RPBE single point of a clean slab, with the search for lower states, in the DFT code (96 atoms): 626 s on 16 vCPUs (Intel Xeon).", "RPBE states of a free atom in the DFT code (1 atoms): 13 s on 8 vCPUs (AMD EPYC).", "RPBE points that settle a minimum, and its search for lower states, in the DFT code (97 atoms): 943 s on 16 vCPUs (AMD EPYC).", "RPBE points that settle a saddle, and its search for lower states, in the DFT code, 2 runs (97 atoms): 816 to 1,475 s each on 16 vCPUs (Intel Xeon)."]}